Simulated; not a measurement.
{"formula": "CaMg2Al", "space_group": "Cmcm", "property": "optical response and colour of a metal", "method": {"name": "r²SCAN", "program": "dft", "known_error": "In our tests on 21 metals, its reflectance near 633 nm missed the measured one by 4 percentage points in the median, but by 19 to 28 in copper, TiN and AuAl₂, and in an earlier test by 38 in VN."}, "notes": ["The spectrum is that of independent particles, without local fields or spin–orbit coupling. The free electrons' damping isn't calculated, but taken as 0.1 eV. The transitions between bands are smeared by 0.1 eV, and their lifetimes, which would smooth peaks and dips, are left out.", "A reflectance is a flat surface's at normal incidence, and the colour is that of its mirror reflection in daylight. They and ε are means over polarisations. The film is free-standing and has that mean ε, and the sunlight is AM1.5G. The sphere is far smaller than the wavelength, and a value for a range is a mean over photon energy.", "The lowest plasmon is taken as the first energy at which ε₁ rises through zero with an ε₂ under 2, or under 5 if that zero is sharp. The strongest peak of energy loss can lie far higher. Over 8 eV ε₁ often grazes zero, so the plasmon can be many eV wide, and another zero could have counted. Its energy hasn't been tested against measurement."], "values": {"unscreened_plasma_energy_of_free_electrons_eV": 4.18, "least_unscreened_plasma_energy_over_polarisations_eV": 3.92, "polarisation_of_plasmon_and_onset": "along a", "lowest_plasmon_eV": 11.22, "interband_onset_eV": null, "reflectance_percent": {"450 nm": 71, "550 nm": 74, "633 nm": 71, "650 nm": 71}, "permittivity_at_633_nm": {"ε1": -17, "ε2": 26}, "interband_ε2": {"0.5 eV": 25, "0.75 eV": 20, "1 eV": 27, "1.25 eV": 48, "1.5 eV": 46, "2 eV": 24, "3 eV": 6.6, "5 eV": 2.8}, "plasmonic_quality_−ε1/ε2_at_633_nm": 0.67, "colour_CIELAB": {"L*": 88, "a*": -2, "b*": 1, "C*": 2}, "sunlight_absorbed_by_an_opaque_piece_percent": 32, "daylight_through_a_10_nm_film_percent": 20, "width_of_hyperbolic_range_eV": 0.0, "absorption_of_a_small_sphere_in_water_um2_per_um3": {"400 to 700 nm": 15, "700 to 1350 nm": 3.2}, "mean_interband_ε2_from_800_to_2500_nm": 33}, "structure": {"cell": {"a": 4.611, "b": 11.119, "c": 7.866}, "sites": [["Ca", "4c", 0, 0.0716, 0.25], ["Mg", "8f", 0, 0.3589, 0.0564], ["Al", "4c", 0, 0.7838, 0.25]], "relaxed_in": "r²SCAN", "starting_structure": "a calculated one from the Alexandria database"}, "ground_state": {"method": "r²SCAN", "program": "dft", "energy_above_hull_meV_per_atom": 41, "magnetic_order": "none"}, "notes_on_the_results": {"notes": ["The free electrons' plasma energy is 4.18 eV (4.4 along a, 3.9 along b and 4.2 along c). The plasmon is given for light polarised along a, where the crystal conducts best. That polarisation's ε₁ first rises through zero at 0.84 eV, but with an ε₂ of 17 that is too damped to count as a plasmon. The lowest zero that is sharp, or has little loss, is the plasmon at 11.22 eV.", "Up to 8 eV, the mean ε₂ of the transitions between bands has a local peak of 55 at 1.4 eV. For light polarised along a, the ε₂ of the transitions between bands is already over 1 at 0.3 eV, the lowest energy that is looked at, so no onset is given. A clear window, in which it stays under 1 just above the plasmon, is looked for only where the plasmon lies under 5 eV.", "At 633 nm, depending on the polarisation, it reflects 71% along a, 67% along b and 76% along c, a contrast of 9 points.", "The absorption of a small sphere of it in water has no strong, clear peak between 0.5 and 5 eV, but rises to 184 μm² per μm³ by 5 eV. The sphere's plasmon needs ε₁ near −3.5 and a small ε₂.", "From 0.75 eV to 0.84 eV, ε₁ is negative for one polarisation and positive for another, and that is the widest of several such stretches. But to count as hyperbolic it has to be larger in size than ε₂ in both, and no such range is 0.05 eV wide. Within that stretch it comes nearest at 0.80 eV, where ε is −5.6 + 18i along a, 5.3 + 18i along b and −5.4 + 29i along c."]}, "run_times": {"this_property": ["r²SCAN single point with independent-particle optics (8 atoms, 288 k-points, 144-point k-mesh for the optics, 101 bands, k·p interpolation between the k-points): 93 s on 4 vCPUs (AMD EPYC)."]}}